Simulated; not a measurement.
{"formula": "TlBr", "space_group": "Fm-3m", "property": "effective masses", "method": {"name": "r²SCAN+rVV10 without spin–orbit coupling or phonons, as the bare bands' conductivity masses, averaged over each edge's carriers at 300 K", "program": "The DFT code and BoltzTraP2 26.3.1", "known_error": "Without spin–orbit coupling, masses in compounds of Tl, Pb, Bi, Po or At can be far off, and in our tests on two lead chalcogenides were about four times the measured ones or more."}, "notes": ["The distance to the next band is the least at one k-point, among the states within 0.1 eV of the edge.", "Spin–orbit coupling on its heavy atoms can change the masses markedly.", "The remaining notes are on the crystal's structure and ground state.", "A real form can lie above another if it is made at high pressure or temperature. DFT can also misrank two forms, as r²SCAN puts rutile above anatase, and hcp Co above bcc.", "Without spin–orbit coupling, the gap in r²SCAN+rVV10 of a halide of Tl or Pb is typically about 10% too narrow.", "With spin–orbit coupling a gap in r²SCAN+rVV10 is usually too narrow, so it needn't be nearer the real one than the gap without."], "structure": {"cell": {"a": 6.602}, "sites": [["Tl", "4a", 0, 0, 0], ["Br", "4b", 0.5, 0.5, 0.5]], "relaxed_in": "r²SCAN+rVV10", "starting_structure": "a calculated one from the Materials Project"}, "values": {"electron_mass_mₑ": 0.33, "electron_density_of_states_mass_mₑ": 0.8, "effective_density_of_conduction_states_at_300_K_per_cm3": 1.8e+19, "conduction_bottom_at": "L", "distance_to_the_next_conduction_band_eV": 2.09, "hole_mass_mₑ": 0.42, "hole_density_of_states_mass_mₑ": 1.0, "effective_density_of_valence_states_at_300_K_per_cm3": 2.6e+19, "valence_top_at": "L", "distance_to_the_next_valence_band_eV": 1.64}, "measured": ["Measured on TlBr (cubic, Pm-3m): electron mass 0.5 m_e (polaron).", "Measured on TlBr (CsCl structure, Pm-3m): electron mass 0.525 m_e (polaron mass, R point).", "Measured on TlBr (cubic, Pm-3m): hole mass 0.7 m_e (polaron)."], "ground_state": {"method": "r²SCAN+rVV10", "program": "dft", "energy_above_hull_meV_per_atom": 34, "magnetic_order": "none"}, "notes_on_the_results": {"notes": ["The remaining notes are on the crystal's structure and ground state.", "The crystal lies 34 meV per atom above another structure of this formula, a measured one (COD 9008825) in space group Pm-3m."]}, "run_times": {"this_property": ["r²SCAN+rVV10 single point with band energies, 6 runs (2 atoms, 5×5×5 k-mesh): from 4 s (bands at 62 k-points) to 7 s (bands at 320 k-points) on 4 vCPUs (AMD EPYC), summing to 33 s.", "BoltzTraP2, band interpolation and Boltzmann transport (2 atoms, 2 bands, 210 irreducible k-points): 18 s on 4 vCPUs (AMD EPYC).", "Together these used 3.4 vCPU-minutes."]}}